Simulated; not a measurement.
{"formula": "Y3Cu3Sb4", "space_group": "I-43d", "property": "point defect", "of": {"defect": "O on Sb's site"}, "method": {"name": "HSE06 supercell at one k-point, with the atoms held where r²SCAN left them after a search in PBEsol, and corrected for its size", "program": "VASP 6.6.1, with our DFT code for the band gap and the permittivities, our DFT code for the step to the valence-band top, and pydefect 0.10.1 for the correction", "known_error": "Twenty donors' levels were 0.13 eV from measured ones on average, but the eight deeper than 0.1 eV were 0.3 off and the worst 1.2. Any check of this hybrid's levels against measurement, here or in the notes, used r²SCAN's step from the supercell's highest filled level to the valence-band top. None was repeated with the hybrid's own step, which is used here. That step is calculated in our DFT code, and is taken to be the same in VASP."}, "notes": ["Charges from +1 to −3 were calculated, in a supercell of 60 atoms whose images lie 9.6 Å apart. There, at one mean-value k-point, away from Γ, VASP relaxed 22 defect structures with PBEsol, and then, with r²SCAN, the best at each charge that the defect held. A relaxation stops, often at its first step in the second functional, once it is predicted to gain under 4 meV more in the first or 8 meV in the second, and that gain is counted. One that runs out of steps may have up to 50 meV left. The size correction (after Kumagai and Oba) uses a static permittivity of 28, from our DFT code's perturbation theory with r²SCAN. That functional gives this crystal a direct gap of only 0.48 eV, so the permittivity is a rough one, from a coarse k-mesh that avoids the points of high symmetry.", "Only the nearest neighbours are listed, so longer bonds may be left out."], "caution": "Some of these results are doubtful; see the notes after them.", "structure": {"cell": {"a": 9.569}, "sites": [["Y", "12a", 0.375, 0, 0.25], ["Cu", "12b", 0.875, 0, 0.25], ["Sb", "16c", 0.0782, 0.0782, 0.0782]], "relaxed_in": "r²SCAN", "starting_structure": "a calculated one from the Materials Project"}, "values": {"host_band_gap_eV": 0.63, "stable_charges": [1, 0, -1], "transition_levels": [{"charges": "+1/0", "above_valence_band_eV": 0.38, "below_conduction_band_eV": 0.25}, {"charges": "0/-1", "above_valence_band_eV": 0.49, "below_conduction_band_eV": 0.14}]}, "ground_state": {"method": "r²SCAN", "program": "our DFT code", "energy_above_hull_meV_per_atom": 8, "magnetic_order": "none"}, "notes_on_the_results": {"notes": ["VASP then ran HSE06 on five of the defect's structures and on the perfect cell, with the atoms held. Those are the states that were stable in r²SCAN or might become so, and the hybrid hasn't tested any other charge. The valence-band top is the perfect cell's highest level, moved by HSE06's own step from its k-point to the true top, and the gap of 0.6 eV is HSE06's by our DFT code. These values leave out spin–orbit coupling, which narrows the ground state's gap by 0.09 eV. The step from the perfect cell's highest filled level to the valence-band top is 0.20 eV, by two HSE06 runs in our DFT code on r²SCAN's structures: the perfect supercell at its one k-point, and the crystal's own cell on a k-mesh. Having only one k-point shifts that level, usually downwards through the exact exchange, and counting the step from it cancels that error.", "As the Fermi level rises through the gap, the defect's charge goes from +1 to 0, then −1. (+1/0) lies 0.38 eV above the valence-band top and 0.25 eV below the conduction-band bottom. (0/−1) lies 0.49 eV above the valence-band top and 0.14 eV below the conduction-band bottom.", "Counting from the valence-band top, the study from r²SCAN's energies, in the same gap, has (+1/0) at 0.31 eV; (0/−1) at 0.51 eV.", "At a charge of +1, it has 3 Y at 2.25 to 2.32 Å, where Sb had 3 Cu at 2.65 Å and 6 Y at 3.26 to 3.37 Å (of which 3 Y are now 4.40 Å away and 3 Cu are now 2.86 to 2.97 Å away), and lies 1.2 Å off the site. At a charge of 0, with one unpaired electron and 65% of the atoms' spin on four Y and one Cu, it has 1 Cu at 2.02 Å and 3 Y at 2.20 to 2.38 Å, where Sb had 3 Cu at 2.65 Å and 6 Y at 3.26 to 3.37 Å (of which 3 Y are now 4.12 to 4.50 Å away and 2 Cu are now 3.32 to 3.71 Å away), and lies 1.3 Å off the site, and 2 Y atoms have moved 0.6 to 0.7 Å towards the defect's site. At a charge of −1, it has 1 Cu at 2.02 Å and 3 Y at 2.18 to 2.33 Å, where Sb had 3 Cu at 2.65 Å and 6 Y at 3.26 to 3.37 Å (of which 3 Y are now 4.18 to 4.51 Å away and 2 Cu are now 3.30 to 3.75 Å away), and lies 1.4 Å off the site, and 2 Y atoms have moved 0.6 to 0.8 Å towards the defect's site.", "In r²SCAN another spin lay about as low at a charge of −1. The hybrid wasn't run with that spin, so such a charge may be more stable than it seems here.", "The charge 0 is stable by only 0.05 eV, which is within this method's error, so it may not be stable at all.", "The remaining notes are on the crystal's structure and ground state.", "In r²SCAN, a gap as narrow as this crystal's is often half the real one, or less."]}, "run_times": {"this_property": ["Our DFT code, r²SCAN single point (20 atoms, 3×3×3 k-mesh): 8 s on 4 vCPUs (Intel Xeon 6975P-C).", "Our DFT code, HSE06 single point with band energies (20 atoms, 32 k-points, bands at 1 k-point): 2.5 min on 16 vCPUs (AMD EPYC).", "Our DFT code, r²SCAN single point with band energies (20 atoms, 4×4×4 k-mesh, bands at 4 k-points): 22 s on 4 vCPUs (AMD EPYC).", "Our DFT code, r²SCAN DFPT permittivity and Born charges with their ground state (20 atoms, 3×3×3 k-mesh): 4.9 min on 16 vCPUs (AMD EPYC).", "Our DFT code, r²SCAN DFPT Γ-point phonons with their ground state (20 atoms, 3×3×3 k-mesh): 21 min on 16 vCPUs (AMD EPYC).", "pydefect, finite-size charge corrections, 28 runs: 2 to 4 s each on 4 vCPUs, summing to 64 s.", "Our DFT code, HSE06 single point of the perfect supercell for the step to the valence-band top (60 atoms, 1 k-point): 20 s on 16 vCPUs (Intel Xeon).", "Our DFT code, HSE06 single point with band edges for the step to the valence-band top (20 atoms, 64 k-points): 42 s on 16 vCPUs (Intel Xeon).", "Its runs, timed or not, include those on the perfect crystal, and the semilocal search for the defect's structures."]}}